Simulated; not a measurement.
{"series": "Exchange of X in Si(NMe2)3X with HF, in the gas", "what_changes": "the ligand X", "about": "These values are gathered from the members' own records, and the series may have further members that aren't given here. A pair of members is compared in the methods that have both. The methods disagree on it if two put it in opposite orders, each by more than any stated margin, and it's otherwise too close to tell if one is within that margin. Signs are counted likewise. A percentage is null where the mean size is within the margin. Agreement between methods doesn't show that they're right.", "quantities": [{"quantity": "the reaction's enthalpy at 298 K, in kJ/mol", "methods_and_checks": ["Single points, in Gaussian bases, on PBE0-D3(BJ) structures, with shared vibrational and spin–orbit terms. CCSD(T) is in a triple-zeta basis, with MP2's correction to quadruple zeta. A member may never have been made. The check that follows covers only the members that are marked as within it. On 30 measured exchange enthalpies (nearly all the mean, per ligand, of replacing all of a centre's halides, methyls or hydrides with HF or water), ωB97M-V is off by a mean of 5 kJ/mol (11%), and passes the marks that were set beforehand."], "members": [{"member": "SiH(NMe2)3 (X = H)", "note": "It's within the check.", "ωB97M-V": -155.0, "PBE0-D3(BJ)": -143.8, "r²SCAN-D4": -161.3, "ωB97M(2)": -151.6, "CCSD(T)": -154.1}, {"member": "SiMe(NMe2)3 (X = Me)", "note": "It's within the check.", "ωB97M-V": -165.5, "PBE0-D3(BJ)": -157.2, "r²SCAN-D4": -172.5, "ωB97M(2)": -165.2, "CCSD(T)": -166.1}, {"member": "Si(NMe2)4 (X = NMe2, dimethylamido)", "ωB97M-V": -90.3, "PBE0-D3(BJ)": -86.7, "r²SCAN-D4": -97.4, "ωB97M(2)": -89.6, "CCSD(T)": -89.3}], "agreement": {"margin": 4.0, "all methods": {"on_each_member's_sign": {"agree": 3, "disagree": 0}, "on_each_pair's_order": {"agree": 3, "disagree": 0}}, "PBE0-D3(BJ) against ωB97M-V": {"on_each_member's_sign": {"agree": 3, "disagree": 0}, "on_each_pair's_order": {"agree": 3, "disagree": 0}, "mean_difference": 7.7, "mean_absolute_difference_as_percent_of_the_mean_size": 5.6, "mean_absolute_difference_in_changes_between_members_as_percent_of_their_mean_size": 10.1}, "r²SCAN-D4 against ωB97M-V": {"on_each_member's_sign": {"agree": 3, "disagree": 0}, "on_each_pair's_order": {"agree": 3, "disagree": 0}, "mean_difference": -6.8, "mean_absolute_difference_as_percent_of_the_mean_size": 5.0, "mean_absolute_difference_in_changes_between_members_as_percent_of_their_mean_size": 1.1}, "ωB97M(2) against ωB97M-V": {"on_each_member's_sign": {"agree": 3, "disagree": 0}, "on_each_pair's_order": {"agree": 3, "disagree": 0}, "mean_difference": 1.47, "mean_absolute_difference_as_percent_of_the_mean_size": 1.1, "mean_absolute_difference_in_changes_between_members_as_percent_of_their_mean_size": 4.1}, "CCSD(T) against ωB97M-V": {"on_each_member's_sign": {"agree": 3, "disagree": 0}, "on_each_pair's_order": {"agree": 3, "disagree": 0}, "mean_difference": 0.433, "mean_absolute_difference_as_percent_of_the_mean_size": 0.6, "mean_absolute_difference_in_changes_between_members_as_percent_of_their_mean_size": 2.1}}}, {"quantity": "the saddle point's enthalpy over the separate reactants at 298 K, in kJ/mol", "methods_and_checks": ["Single points, in Gaussian bases, on PBE0-D3(BJ) structures, with shared vibrational and spin–orbit terms. CCSD(T) is in a triple-zeta basis, with MP2's correction to quadruple zeta. A member may never have been made. The check that follows covers only the members that are marked as within it. A check on 9 measured activation energies (of β-hydride elimination from alkyls of B, Al and Ga, and of the decay of SiH4, Si2H6 and GeH4) missed its marks, as only 5 gave a saddle in PBE0. With ωB97M-V added for such saddles, 9 of the same cases give one, and ωB97M-V is off by a mean of 10 kJ/mol (6.3%), and most on Si2H6, whose saddle lies under its products. Its changes between like molecules are 83% off, and too few are clear for a verdict. Any complex of the two reactants isn't calculated here. Where a Lewis acid meets a base such as NH3 or H2O, the barrier from their complex can be higher by 100 kJ/mol or more."], "members": [{"member": "SiH(NMe2)3 (X = H)", "ωB97M-V": 102.5, "PBE0-D3(BJ)": 101.2, "r²SCAN-D4": 86.6, "ωB97M(2)": 109.0, "CCSD(T)": 114.5}, {"member": "SiMe(NMe2)3 (X = Me)", "ωB97M-V": 143.8, "PBE0-D3(BJ)": 142.3, "r²SCAN-D4": 126.9, "ωB97M(2)": 151.1, "CCSD(T)": 156.4}, {"member": "Si(NMe2)4 (X = NMe2, dimethylamido)", "ωB97M-V": 29.3, "PBE0-D3(BJ)": 33.3, "r²SCAN-D4": 22.3, "ωB97M(2)": 30.5, "CCSD(T)": 35.8}], "agreement": {"margin": 4.0, "all methods": {"on_each_member's_sign": {"agree": 3, "disagree": 0}, "on_each_pair's_order": {"agree": 3, "disagree": 0}}, "PBE0-D3(BJ) against ωB97M-V": {"on_each_member's_sign": {"agree": 3, "disagree": 0}, "on_each_pair's_order": {"agree": 3, "disagree": 0}, "mean_difference": 0.4, "mean_absolute_difference_as_percent_of_the_mean_size": 2.5, "mean_absolute_difference_in_changes_between_members_as_percent_of_their_mean_size": 4.8}, "r²SCAN-D4 against ωB97M-V": {"on_each_member's_sign": {"agree": 3, "disagree": 0}, "on_each_pair's_order": {"agree": 3, "disagree": 0}, "mean_difference": -13.3, "mean_absolute_difference_as_percent_of_the_mean_size": 14.4, "mean_absolute_difference_in_changes_between_members_as_percent_of_their_mean_size": 8.6}, "ωB97M(2) against ωB97M-V": {"on_each_member's_sign": {"agree": 3, "disagree": 0}, "on_each_pair's_order": {"agree": 3, "disagree": 0}, "mean_difference": 5.0, "mean_absolute_difference_as_percent_of_the_mean_size": 5.4, "mean_absolute_difference_in_changes_between_members_as_percent_of_their_mean_size": 5.3}, "CCSD(T) against ωB97M-V": {"on_each_member's_sign": {"agree": 3, "disagree": 0}, "on_each_pair's_order": {"agree": 3, "disagree": 0}, "mean_difference": 10.4, "mean_absolute_difference_as_percent_of_the_mean_size": 11.3, "mean_absolute_difference_in_changes_between_members_as_percent_of_their_mean_size": 5.3}}}]}